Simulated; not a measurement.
{"formula": "InCrF3", "space_group": "P-1", "property": "relaxed structure and formation energy", "method": {"name": "r²SCAN+U+rVV10 (U = 1 eV on Cr)", "program": "dft", "known_error": "On oxides and halides with a U in our tests, it missed measured formation enthalpies by 0.03 eV per atom and volumes by 2% on average; but in 131 F-rich crystals, r²SCAN+rVV10, mostly without a U, made every volume smaller than the measured one, by 6% on average. Its competing phases and elements may have used any of our builds. Put on one zero, their energies agreed within 0.13 meV per atom in nine of ten, but about one magnetic run in fifty ended in another state."}, "notes": ["A learned potential took the relaxation's first steps, and DFT finished it. No distortion of lower symmetry was looked for, except any that an order of spins or orbitals brings, so the crystal may be unstable against one.", "The hull is built from a list of measured and predicted phases of these elements, in the same method. Most of those were relaxed by a learned potential and then loosely by DFT, which in a few left the potential's cell as it was.", "The energies of the metals with a U, and of O₂, F₂ and Cl₂, each have a shift that is fitted to measured formation enthalpies.", "In our tests on fluorides of Cr and Co, the method favoured the metal's higher valence by about 0.2 eV per metal atom, which bears on the energy above the hull.", "A label such as F1 counts that element's sites, in the structure's order.", "The formation energy is relative to fcc In, Cr's fitted energy and F₂'s fitted energy.", "Our list of phases has no other structure of this formula, so none was compared.", "In our tests on five chlorides and bromides, the gap in r²SCAN with a U was up to 1.5 eV too narrow. We have tested no fluoride, whose gap may be several eV too narrow.", "r²SCAN+U+rVV10 can choose the wrong magnetic order, or give one to a crystal that really has none."], "caution": "Some of these results are doubtful; see the notes after them.", "structure": {"cell": {"a": 4.99, "b": 5.039, "c": 6.471, "alpha": 74.56, "beta": 85.32, "gamma": 80.86}, "sites": [["In", "2i", 0.1441, 0.2392, 0.3847], ["Cr", "2i", 0.4194, 0.7139, 0.1267], ["F", "2i", 0.2324, 0.0919, 0.0508], ["F", "2i", 0.3451, 0.6442, 0.8508], ["F", "2i", 0.497, 0.8015, 0.3855]], "relaxed_in": "r²SCAN+U+rVV10 (U = 1 eV on Cr)", "before_relaxation": {"source": "a calculated one from the Alexandria database", "space_group": "C2/m", "cell": {"a": 10.489, "b": 4.736, "c": 7.29, "beta": 101.16}, "sites": [["In", "4i", 0.1117, 0, 0.3516], ["Cr", "4i", 0.369, 0, 0.0867], ["F", "4i", 0.1732, 0, 0.9895], ["F", "4i", 0.3365, 0, 0.3486], ["F", "4i", 0.4297, 0, 0.8308]]}}, "values": {"formation_energy_eV_per_atom": -2.282, "energy_above_hull_meV_per_atom": 154, "band_gap_eV": 1.32, "gap_is_direct": false, "least_direct_gap_eV": 1.68, "density_g_per_cm3": 4.8, "volume_Å3_per_atom": 15.47, "magnetic_order": "antiferromagnetic", "kind_of_order_is_decided_in_this_method": true, "net_moment_μB_per_formula_unit": 0.0, "dimensions_of_bonding": 3, "is_polar": false, "nearest_neighbours_Å": {"Cr–F": 1.92, "In–F": 2.37}, "neighbours": {"In": "5 F at 2.37 to 2.92 Å, 1 In at 2.99 Å and 1 Cr at 2.99 Å [1 more F at 3.43 Å]", "Cr": "5 F at 1.92 to 2.22 Å and 1 In at 2.99 Å [CrF₅ square pyramid]", "F1": "2 Cr at 1.94 and 2.22 Å (97° apart) and 1 In at 2.45 Å", "F2": "2 Cr at 1.97 and 1.98 Å (100° apart) and 2 In at 2.88 and 2.92 Å", "F3": "1 Cr at 1.92 Å and 2 In at 2.37 and 2.59 Å"}, "shortest_distances_of_other_pairs_Å": {"Cr–Cr": 3.02}, "lowest_mixture_of_other_formulas": [{"formula": "CrF3", "space_group": "R-3c", "share_of_atoms": 0.8, "formation_energy_eV_per_atom": -3.045, "structure_is_from": "the Materials Project"}, {"formula": "In", "share_of_atoms": 0.2}], "energy_above_that_mixture_meV_per_atom": 154}, "notes_on_the_results": {"notes": ["The crystal's relaxation began in space group C2/m with 10 atoms in the primitive cell, and didn't keep that symmetry.", "Through its 5 F, In shares edges with 1 In and 2 Cr, and corners with 2 In (In–F–In 119°) and 4 Cr. Through its 5 F, Cr shares edges with 2 In and 2 Cr, and corners with 4 In.", "The pattern of the opposed spins is in doubt, since the order that was lowest in rougher runs seems to lack a change of structure by which the ground state gained.", "Against the structure on which the magnetic orders were first compared, the lowest one's relaxation strains the crystal by up to 21.1% and shifts atoms by up to 0.75 Å.", "Occupations of the d shells' natural orbitals, out of 1 for each spin, with U = 1 eV on Cr: Cr, majority 0.99 × 2, 0.98, 0.77, 0.21 and minority 0.16, 0.11, 0.06, 0.05, 0.04.", "The band gap is indirect, from a point near k = (0.14, 0, 0.01) to a point near k = (0.12, 0.29, 0.46). The least direct gap lies at a point near k = (0.36, −0.08, 0.19). Here k is in the reciprocal axes of the conventional cell."]}, "run_times": {"relaxation_and_ground_state": ["The learned potential PET-OMat, first guess at the structure, which DFT may not use (10 atoms): 8 s on 4 vCPUs (Intel Xeon).", "r²SCAN+U+rVV10 single point, 13 runs (spin-polarised): from 8 s (10 atoms, 36 k-points, light settings) to 16 s (20 atoms, 25 k-points, light settings) on 4 vCPUs (AMD EPYC), summing to 2.6 min.", "r²SCAN+U+rVV10 single point, 23 runs (spin-polarised): from 7 s (20 atoms, 18 k-points, light settings) to 31 s (20 atoms, 120 k-points) on 16 vCPUs (AMD EPYC), summing to 4.3 min.", "r²SCAN+U+rVV10 search for the lowest filling of the orbitals (10 atoms, 24 k-points, spin-polarised, light settings): 12 s on 4 vCPUs (AMD EPYC).", "r²SCAN+U+rVV10 relaxation, 14 runs (spin-polarised): from 8 s (10 atoms, 72 k-points, 2 steps) to 85 s (20 atoms, 120 k-points, 14 steps) on 16 vCPUs, summing to 7.6 min.", "r²SCAN+U+rVV10 single point with band energies, 3 runs (10 atoms, 280 k-points, spin-polarised): from 21 s (bands at 30 k-points) to 36 s (bands at 203 k-points) on 16 vCPUs (AMD EPYC), summing to 81 s.", "Together these used 3.7 vCPU-hours."]}}